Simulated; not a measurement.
{"formula": "NiCl2", "space_group": "R-3m", "property": "relaxed structure and formation energy", "method": {"name": "r²SCAN+U+rVV10 (U = 2.4 eV on Ni)", "program": "dft", "known_error": "On oxides and halides with a U in our tests, it missed measured formation enthalpies by 0.03 eV per atom and volumes by 2% on average. Its competing phases and elements may have used any of our builds. Put on one zero, their energies agreed within 0.13 meV per atom in nine of ten, but about one magnetic run in fifty ended in another state."}, "notes": ["A learned potential took the relaxation's first steps, and DFT finished it. No distortion of lower symmetry was looked for, except any that an order of spins or orbitals brings, so the crystal may be unstable against one.", "The hull is built from a list of measured and predicted phases of these elements, in the same method. Most of those were relaxed by a learned potential and then loosely by DFT, which in a few left the potential's cell as it was.", "The energies of the metals with a U, and of O₂, F₂ and Cl₂, each have a shift that is fitted to measured formation enthalpies.", "The formation energy is relative to Ni's fitted energy and Cl₂'s fitted energy.", "Its gap is called direct or indirect in the zone of the magnetic cell, which is twice as large as the crystal's primitive cell and folds its bands.", "In our tests on five chlorides and bromides, the gap in r²SCAN with a U was up to 1.5 eV too narrow.", "r²SCAN+U+rVV10 can choose the wrong magnetic order, or give one to a crystal that really has none."], "caution": "Some of these results are doubtful; see the notes after them.", "values": {"formation_energy_eV_per_atom": -1.039, "energy_above_hull_meV_per_atom": 0, "band_gap_eV": 3.19, "gap_is_direct": false, "least_direct_gap_eV": 3.32, "density_g_per_cm3": 3.6, "volume_Å3_per_atom": 19.93, "magnetic_order": "antiferromagnetic", "kind_of_order_is_decided_in_this_method": true, "net_moment_μB_per_formula_unit": 0.0, "dimensions_of_bonding": 2, "is_polar": false, "nearest_neighbours_Å": {"Ni–Cl": 2.4}, "neighbours": {"Ni": "6 Cl at 2.40 Å [NiCl₆ octahedron]", "Cl": "3 Ni at 2.40 Å"}, "shortest_distances_of_other_pairs_Å": {"Ni–Ni": 3.47}, "lowest_mixture_of_other_formulas": [{"formula": "NiCl3", "space_group": "P312", "share_of_atoms": 0.533, "formation_energy_eV_per_atom": -0.64, "structure_is_by_analogy": true}, {"formula": "Ni3Cl4", "space_group": "C2/m", "share_of_atoms": 0.467, "formation_energy_eV_per_atom": -0.57, "structure_is_from": "the Materials Project"}], "energy_above_that_mixture_meV_per_atom": -432}, "measured": ["Measured at an unlisted temperature: a = 3.483 Å and c = 17.400 Å (Ferrari et al., Acta Crystallographica 16, 846, 1963; COD 2310380). The relaxed volume is 1.9% smaller. In the measured cell, the relaxed fractional coordinates put every atom within 0.02 Å of its measured place.", "The measured enthalpy of formation is −1.053 eV per atom, at 298 K, from the JANAF thermochemical tables, taken here to be of the form with space group R-3m (quoted by the NIST Chemistry WebBook).", "The measured band gap is 4.7 eV, a charge-transfer gap, at 100 K, by photoconductivity, on a single crystal, taken here to be of the form with space group R-3m (Ronda et al., Physical Review B, 1987).", "The measured magnetic order is antiferromagnetic, with ferromagnetic layers stacked antiferromagnetically, at low temperature (quoted by McGuire, arXiv:1704.08225, 2017).", "The measured ordered moment of its Ni atoms is 2.11 μB (quoted by McGuire, arXiv:1704.08225, 2017).", "The measured Néel temperature is 52.3 K, by neutron scattering (Lindgard et al., Journal of Physics C: Solid State Physics, 1975).", "The measured direction of the moments is along [210], by Mössbauer spectroscopy (quoted by McGuire, arXiv:1704.08225, 2017).", "The measured Weiss temperature is 65 K, in the basal plane, by a Curie–Weiss fit to susceptibility, on a single crystal (Blei et al., Physical Review Materials, 2022).", "The measured heat capacity is 23.9 J/(K·mol of atoms), at 298.15 K, from a thermochemical table (quoted by the CRC Handbook of Chemistry and Physics, 2000).", "The measured standard entropy is 32.57 J/(K·mol of atoms), at 298.15 K, from a thermochemical table (quoted by the CRC Handbook of Chemistry and Physics, 2000).", "A measured enthalpy of formation is usually for about 298 K, and from the elements in their standard states. It includes zero-point motion and the heat that the compound and its elements take up from 0 K, which a calculated formation energy leaves out.", "A measured gap includes the effects of vibrations and of spin–orbit coupling, which usually narrow it, and an optical one is lower again by the exciton's binding. Where the gap is indirect, a value that isn't said to be direct or indirect may be the lowest direct gap.", "A real order can be non-collinear, or repeat over a longer distance than any of the few arrangements that are calculated.", "An ordered moment that is measured by neutrons includes the orbital part, and in an antiferromagnet is lowered by zero-point fluctuations of the spins, while a calculated one is the spin within a sphere.", "Measured: band gap 4.7 eV.", "Measured: density 3.51 g/cm³ (hexagonal).", "Measured: density 3.55 g/cm³.", "Measured: density 3.55 g/cm³ (hexagonal, 298 K).", "Measured: formation enthalpy -305.5 kJ/mol, or -1.055 eV/atom (CdCl2 type).", "Measured: formation enthalpy -73 kcal/mol (298 K).", "Measured: formation enthalpy -315.8 kJ/mol, or -1.091 eV/atom (298 K).", "Measured: volume 20.31 Å³/atom (diffraction)."], "structure": {"cell": {"a": 3.467, "c": 17.229}, "sites": [["Ni", "3a", 0, 0, 0], ["Cl", "6c", 0, 0, 0.2562]], "relaxed_in": "r²SCAN+U+rVV10 (U = 2.4 eV on Ni)", "before_relaxation": {"source": "a measured one from the Crystallography Open Database", "space_group": "R-3m", "cell": {"a": 3.483, "c": 17.4}, "sites": [["Ni", "3a", 0, 0, 0], ["Cl", "6c", 0, 0, 0.2551]]}}, "notes_on_the_results": {"notes": ["Through its 6 Cl, Ni shares edges with 6 Ni.", "The strongest bonds, judged by their lengths, form layers, and the shortest contact between those is Cl–Cl at 3.68 Å.", "Another structure of this formula, one built by analogy with a form of PdCl₂, in space group P-3m1, is level with the crystal, and has nearly the same volume.", "The relaxed crystal is itself among the listed phases, one from the Materials Project, and the Materials Project or the COD lists a sample in its space group.", "Occupations of the d shells' natural orbitals, out of 1 for each spin, with U = 2.4 eV on Ni: Ni, majority 1.00 × 5 and minority 1.00 × 3, 0.18 × 2."]}, "run_times": {"relaxation_and_ground_state": ["r²SCAN+U+rVV10 single point, 8 runs: from 4 s (3 atoms, 196 k-points, spin-polarised) to 10 s (3 atoms, 256 k-points, spin-polarised, light settings) on 4 vCPUs, summing to 51 s.", "r²SCAN+U+rVV10 single point, 3 runs (12 atoms, 64 k-points, spin-polarised, light settings): 5 to 13 s each on 16 vCPUs, summing to 25 s.", "r²SCAN+U+rVV10 relaxation, 2 runs (3 atoms, 196 k-points, spin-polarised): 5 s (2 steps) and 8 s (7 steps) on 4 vCPUs (Intel Xeon).", "r²SCAN+U+rVV10 relaxation, 2 runs (spin-polarised): 9 s (3 atoms, 784 k-points, 2 steps) and 12 s (6 atoms, 392 k-points, 6 steps) on 16 vCPUs.", "r²SCAN+U+rVV10 single point with band energies, 2 runs (6 atoms, 392 k-points, spin-polarised): 5 s (bands at 60 k-points) and 7 s (bands at 51 k-points) on 16 vCPUs (AMD EPYC).", "r²SCAN+U+rVV10 single point with band energies (6 atoms, 392 k-points, bands at 26 k-points, spin-polarised): 11 s on 4 vCPUs (AMD EPYC).", "Together these used 20 vCPU-minutes."]}}